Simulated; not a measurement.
{"film": "amorphous In–Ga oxide (In:Ga = 3:1)", "defect": "one added H", "series": "Added H atoms in amorphous In–Ga oxide (In:Ga = 3:1), from site to site", "method": "Plane-wave PAW DFT in our DFT code, at the one k-point (¼, ¼, ¼) and at the film's own fixed lattice. r²SCAN found the structures, with the middle of a smooth cutoff at 330 eV in the searches and then at 540 eV. HSE06, DD-PBE0 and HISS are single points at those structures, at 510 eV. DD-PBE0 has 1/ε∞ = 0.255 of exact exchange, by the film's calculated ε∞, and HISS is a double range-separated hybrid. An even number of electrons was relaxed without spin, and then tested for a lower magnetic state in r²SCAN, but in the hybrids only at saddles with a narrow gap. \"HSE06, relaxed\" is no single point, but has each structure converged again in HSE06. At each charge DFT relaxed starting structures about the site, and for a full shell that stayed there a learned potential proposed more. The lowest form at the site was taken, which needn't be the lowest in the cell. Where hops were searched, it then settled, step by step, into any lower minimum that it reaches with its electrons kept, either over less than 0.2 eV or, if that minimum is no hop away, by a way no higher than its lowest hop. Values are for the settled form unless they say otherwise. H was searched throughout one sphere, of radius 3.5 Å about an O, so its forms lie at different places. At +1 it's a hydroxyl. At −1 it was searched as H⁻ on metal, and separately as a hydroxyl beside two electrons that metals trap within 4.2 Å of the H, and a level takes the lower of those in each method unless it says otherwise. That second search mostly began by drawing two metals together as the O between them made way. It had no learned potential, hops or settling, so how fast its form arises is unknown, and charge 0 wasn't started from it. A hop moves an O or H by over 1.5 Å to another site, or changes what an H is bonded to. It keeps any trapped electrons at every minimum and saddle on its way, and in r²SCAN has a barrier back of at least 0.15 eV. Its barrier is r²SCAN's highest saddle over the start, with no zero-point energy or correction for images. Where it has several, those within 0.1 eV of that one were tested too, and some lower ones, as where its prefactor is large. Its rate adds the waiting time over any of them that lengthens the wait by a quarter or more in some method. An untested one may still be the slowest. A rate is along that one way, and counts no time in any minimum but the start. A hop's end may fall further. A single hop may be undone, so these aren't the activation energies of diffusion. Climbing-image nudged elastic bands (NEBs) ran towards the likeliest neighbouring minima. A saddle was sought at each hump, and any that converged was relaxed down both sides, until saddles, or NEBs with no hump, joined the two ends, or a few rounds had run. The lowest hops found are given, with each sort of end in turn. Rates are from harmonic transition-state theory with quantum modes and no thermal expansion, times Skodje and Truhlar's tunnelling factor for a parabolic barrier. A prefactor is one saddle's rate divided by exp(−barrier/kT), so it includes the zero-point energy, which the barrier leaves out. Every method's rate has r²SCAN's prefactor, in which any other mode within 15 cm⁻¹ of zero counts as 15. The modes are the whole cell's, at the lower cutoff. Structures and charges are r²SCAN's. In, Ga and Zn count as bonded to O within 2.65, 2.35 and 2.5 Å, and to H within 2.45, 2.2 and 2.25. A bond to O is broken or made if it passes that by 0.15 Å on both sides. Coordinates are in Å from the O, the vacant site, the H or the middle of two H.", "film's_making": "The film is modelled by 8 cubic, periodic and stoichiometric cells of 180 atoms, with no surface and no hydrogen of their own. A learned potential cooled each from a melt, at 10 K/ps from 1,900 to 700 K, at no pressure. r²SCAN relaxed the cells to zero pressure, though a cube keeps a shear stress of about 1 GPa, and aged them: it put a vacancy (neutral, and +2) or a proton at each O, or a hydride beside each metal atom, relaxed, undid that and relaxed again, and kept any form that was over 0.04 eV lower with no O–O or metal–metal bond. A wider search can still find lower ones. A sputtered or ALD film isn't made so, and its structure may differ.", "known_errors": "At 34 sites r²SCAN's search was repeated with twice the effort and another seed. Of their 50 lowest barriers, 37 stayed within 0.05 eV. The rest moved by a median of 24%, and three several-fold, mostly as the defect began in another form. At the full cutoff and with opposite finite differences, 12 hops' r²SCAN prefactors moved by 0.08 of a decade (root mean square; 20%), but the harmonic approximation itself wasn't tested. Converged again in cells eight times as large, in r²SCAN at the lower cutoff, 61 barriers moved by 0.10 eV (root mean square; 12% of their mean), and most where the defect rearranges the film widely. Nine more had saddles whose filled level lay over r²SCAN's conduction edge or within 0.3 eV of it, and at least four of those ionised. Even with their electrons kept at the defect, the nine fell by 25% on average (17% in HSE06 at those structures), and two by over 75%. At the same structures, 31 r²SCAN barriers differed in VASP by 0.05 eV (root mean square; 6%). Against the RPA at the same structures, 36 barriers of defects with H were on average 12% lower in r²SCAN, and 7 to 8% in HSE06 and DD-PBE0, while HISS's scattered by 12%. For 24 of bare vacancies, the root mean square difference was 5% in HSE06 and DD-PBE0, 10% in r²SCAN and 14% in HISS. ", "lab_check": "We found no measurement of single hops in a film, or of H⁻'s, so only H⁺'s long-range diffusion was tested. For H⁺ in crystalline In₂O₃, HSE06's diffusivity at 450 °C was 6 times the measured one, within our bar of 30 times, but its activation energy was 44% (0.21 eV) too high, which misses our bar of 25%. In amorphous InGaZnO₄, HSE06's diffusivity (a geometric mean of eight cells) was off from four measured ones by a factor of 12 (from the logarithms' root mean square), within the bar of 30, being about 12 times too low at 100 °C and 19 times too high at 400. Its activation energy was 54% (0.44 eV) over the slope through those four, which misses the bar of 25%, and the other methods' were 46 to 68% over. The search was widened after the first comparison, in which HSE06 had a factor of 14 and 61%. The four are from one study, by way of a later paper's figure, of films rich in H whose ratio we took to be 1:1:1, and don't lie on one line: deuterium's slope up to 200 °C is 0.89 eV, and H's from 300 °C is 1.29. In crystalline ZnO, where we set no bar as measured slopes disagree, HSE06's diffusivity at 300 °C was about 85 times two measured ones, which traps may lower. Models of films' anneals and transistors' drift that were built on like calculations have missed their tests against measurements.", "cell": {"atoms": "In54 Ga18 O108", "side_Å": 13.35, "film's_density_g/cm³": 6.51}, "site": "cell 3, site 142, an O that was chosen at random, apart from its cell's others", "charges": [{"charge": "+1", "start": {"hydrogen_is": "a hydroxyl", "hydrogen": [{"nearest_O_Å": 0.987, "next_O_Å": 1.84, "between_those_O_Å": 2.7, "nearest_O's_metals": "In at 2.12 Å (5 O), In at 2.28 Å (6 O), In at 2.30 Å (6 O)", "Bader_charge_e": 0.61}]}, "search": "15 relaxations at neighbouring places, 28 NEBs and 39 saddles", "hops": [{"hop": "the proton moves to another O", "saddles_on_the_way": 1, "H_moves_Å": [0.77], "film's_change": {"furthest_move": "O by 1.05 Å", "move_over_0.5_Å": "2 O and 1 In", "bonds_broken": "3 In–O and 1 Ga–O", "bonds_made": "2 In–O and 1 Ga–O"}, "saddle": {"its_unstable_mode_moves_most": "H", "hydrogen": [{"nearest_O_Å": 1.197, "next_O_Å": 1.26, "between_those_O_Å": 2.44, "nearest_O's_metals": "In at 2.09 Å (5 O), In at 2.24 Å (6 O), In at 2.24 Å (6 O)", "Bader_charge_e": 0.61}], "atoms_within_3.5_Å_of_the_moving_H_xyz": "H 0.00 0.00 0.00; O 0.58 -0.48 -0.93; O -0.55 0.26 1.10; In 1.68 -1.56 0.49; Ga -2.40 -0.06 0.56; O -1.96 -1.73 -0.25; O 2.06 0.32 1.67; O 0.57 2.29 -1.26; In -0.71 -1.96 -2.03; In 0.25 1.95 2.15; O -2.47 1.47 -0.50; In 1.76 0.86 -2.27; O 0.14 -2.53 1.62; In -1.18 1.91 -2.25; In -1.00 -1.15 2.91; O -1.14 -0.20 -3.11; Ga 3.06 1.42 0.63", "imaginary_wavenumber_cm⁻¹": 869}, "end": {"hydrogen_is": "a hydroxyl", "hydrogen": [{"nearest_O_Å": 1.004, "next_O_Å": 1.65, "between_those_O_Å": 2.64, "nearest_O's_metals": "Ga at 1.99 Å (5 O), In at 2.17 Å (5 O), In at 2.38 Å (6 O)", "Bader_charge_e": 0.62}]}, "end_over_the_start_eV": {"r²SCAN": 0.02, "HSE06": 0.0, "DD-PBE0": 0.0, "HISS": -0.04, "HSE06, relaxed": -0.01}, "barrier_eV": {"r²SCAN": 0.19, "HSE06": 0.2, "DD-PBE0": 0.21, "HISS": 0.24, "HSE06, relaxed": 0.2}, "barrier's_range_across_methods": {"eV": 0.05, "percent_of_their_mean": 22}, "zero-point_change_eV": -0.12, "rates": {"100 °C": {"prefactor_THz": 130.0, "log10_of_the_rate_per_second": {"r²SCAN": 11.5, "HSE06": 11.4, "DD-PBE0": 11.3, "HISS": 10.9, "HSE06, relaxed": 11.4}, "range_in_decades": 0.6, "H's_rate_over_D's": 2.8}, "250 °C": {"prefactor_THz": 51.0, "log10_of_the_rate_per_second": {"DD-PBE0": 11.7, "HISS": 11.4}, "range_in_decades": 0.3, "H's_rate_over_D's": 2.3}, "400 °C": {"prefactor_THz": 31.0, "log10_of_the_rate_per_second": {"HISS": 11.7}, "H's_rate_over_D's": 2.0}}, "notes": ["No rate is given where the highest saddle counted, with its zero-point energy, is under 2kT, or where it would pass kT/h, as the theory then fails."]}, {"hop": "the proton moves to another O", "saddles_on_the_way": 1, "H_moves_Å": [1.54], "film's_change": {"furthest_move": "In by 0.32 Å"}, "saddle": {"its_unstable_mode_moves_most": "H", "hydrogen": [{"nearest_O_Å": 1.183, "next_O_Å": 1.29, "between_those_O_Å": 2.37, "nearest_O's_metals": "In at 2.14 Å (6 O), In at 2.23 Å (5 O), In at 2.25 Å (6 O)", "Bader_charge_e": 0.6}], "atoms_within_3.5_Å_of_the_moving_H_xyz": "H 0.00 0.00 0.00; O 0.14 1.15 -0.26; O 0.22 -1.22 -0.34; In 1.52 0.00 -1.61; In -1.58 1.02 -1.52; O -0.93 -0.76 2.13; In 0.96 -2.21 1.33; O -2.80 0.58 0.30; O 1.65 -0.42 2.45; O -1.60 -1.09 -2.37; Ga 2.68 0.62 1.37; O 3.07 -0.31 -0.18; O 0.16 0.84 -3.00; In -0.23 0.99 3.02; Ga -2.71 -0.91 1.41; In -1.08 -2.79 -1.25; In 0.43 3.20 0.56; O -1.11 2.56 1.89; O 2.14 2.37 1.35", "imaginary_wavenumber_cm⁻¹": 1066}, "end": {"hydrogen_is": "a hydroxyl", "hydrogen": [{"nearest_O_Å": 0.975, "next_O_Å": 2.27, "between_those_O_Å": 2.67, "nearest_O's_metals": "In at 2.18 Å (6 O), In at 2.22 Å (5 O), In at 2.28 Å (6 O)", "Bader_charge_e": 0.59}]}, "end_over_the_start_eV": {"r²SCAN": 0.27, "HSE06": 0.22, "DD-PBE0": 0.22, "HISS": 0.16, "HSE06, relaxed": 0.23}, "barrier_eV": {"r²SCAN": 0.59, "HSE06": 0.59, "DD-PBE0": 0.59, "HISS": 0.64, "HSE06, relaxed": 0.59}, "barrier's_range_across_methods": {"eV": 0.05, "percent_of_their_mean": 8}, "zero-point_change_eV": -0.12, "rates": {"100 °C": {"prefactor_THz": 210.0, "log10_of_the_rate_per_second": {"r²SCAN": 6.4, "HSE06": 6.4, "DD-PBE0": 6.3, "HISS": 5.7, "HSE06, relaxed": 6.3}, "range_in_decades": 0.7, "H's_rate_over_D's": 5.1}, "250 °C": {"prefactor_THz": 55.0, "log10_of_the_rate_per_second": {"r²SCAN": 8.1, "HSE06": 8.1, "DD-PBE0": 8.0, "HISS": 7.6, "HSE06, relaxed": 8.0}, "range_in_decades": 0.5, "H's_rate_over_D's": 3.1}, "400 °C": {"prefactor_THz": 29.0, "log10_of_the_rate_per_second": {"r²SCAN": 9.1, "HSE06": 9.1, "DD-PBE0": 9.0, "HISS": 8.7, "HSE06, relaxed": 9.0}, "range_in_decades": 0.4, "H's_rate_over_D's": 2.4}}}, {"hop": "the proton moves to another O", "saddles_on_the_way": 1, "H_moves_Å": [2.75], "film's_change": {"furthest_move": "In by 0.74 Å", "move_over_0.5_Å": "1 In", "bonds_broken": "1 In–O", "bonds_made": "1 In–O"}, "saddle": {"its_unstable_mode_moves_most": "H", "hydrogen": [{"nearest_O_Å": 0.967, "next_O_Å": 1.89, "between_those_O_Å": 2.64, "nearest_O's_metals": "In at 2.11 Å (6 O), In at 2.16 Å (6 O)", "Bader_charge_e": 0.56}], "atoms_within_3.5_Å_of_the_moving_H_xyz": "H 0.00 0.00 0.00; O 0.27 0.48 0.79; O -1.49 0.17 -1.16; In -1.45 -1.74 -0.25; In 1.61 1.78 -0.31; O 1.63 -1.91 0.81; In 0.89 -0.61 2.48; O 2.32 -0.08 -1.43; In -1.41 2.53 -0.17; O 0.19 2.29 -1.80; O -2.29 -1.09 1.70; O -0.22 -2.60 -1.64; O 0.35 3.11 0.74; Ga 2.94 -1.55 -0.43; In -0.75 1.02 -3.13; O -0.85 0.75 3.31", "imaginary_wavenumber_cm⁻¹": 364}, "end": {"hydrogen_is": "a hydroxyl", "hydrogen": [{"nearest_O_Å": 1.044, "next_O_Å": 1.39, "between_those_O_Å": 2.43, "nearest_O's_metals": "Ga at 1.83 Å (4 O), Ga at 1.88 Å (4 O)", "Bader_charge_e": 0.63}]}, "end_over_the_start_eV": {"r²SCAN": 0.12, "HSE06": 0.02, "DD-PBE0": 0.02, "HISS": -0.04, "HSE06, relaxed": 0.02}, "barrier_eV": {"r²SCAN": 0.9, "HSE06": 0.89, "DD-PBE0": 0.9, "HISS": 0.93, "HSE06, relaxed": 0.89}, "barrier's_range_across_methods": {"eV": 0.03, "percent_of_their_mean": 4}, "zero-point_change_eV": -0.04, "rates": {"100 °C": {"prefactor_THz": 41.0, "log10_of_the_rate_per_second": {"r²SCAN": 1.5, "HSE06": 1.5, "DD-PBE0": 1.5, "HISS": 1.1, "HSE06, relaxed": 1.5}, "range_in_decades": 0.5, "H's_rate_over_D's": 1.4}, "250 °C": {"prefactor_THz": 38.0, "log10_of_the_rate_per_second": {"r²SCAN": 4.9, "HSE06": 5.0, "DD-PBE0": 4.9, "HISS": 4.6, "HSE06, relaxed": 5.0}, "range_in_decades": 0.3, "H's_rate_over_D's": 1.3}, "400 °C": {"prefactor_THz": 38.0, "log10_of_the_rate_per_second": {"r²SCAN": 6.9, "HSE06": 6.9, "DD-PBE0": 6.8, "HISS": 6.6, "HSE06, relaxed": 6.9}, "range_in_decades": 0.3, "H's_rate_over_D's": 1.3}}}]}, {"charge": "−1", "start": {"hydrogen_is": "H on metal", "hydrogen": [{"nearest_O_Å": 2.457, "its_metals": "Ga at 1.54 Å (3 O)", "Bader_charge_e": -0.37}]}, "search": "22 relaxations at neighbouring places, 12 NEBs and 15 saddles", "ionising": "It can give electrons to the conduction band, as it becomes a hydroxyl. In r²SCAN the lowest such way found has its top 0.86 eV over the start. That is only an upper bound, and has no rate, since the band lies well over its true edge at this k-point. That way is lower than any hop that was found at this charge, so in r²SCAN it would probably ionise first.", "hops": [{"hop": "H moves among the metals", "saddles_on_the_way": 1, "H_moves_Å": [3.8], "film's_change": {"furthest_move": "Ga by 1.22 Å", "move_over_0.5_Å": "1 Ga", "bonds_made": "1 Ga–O"}, "saddle": {"its_unstable_mode_moves_most": "H", "hydrogen": [{"nearest_O_Å": 2.091, "its_metals": "Ga at 1.55 Å (3 O), In at 2.15 Å (5 O), In at 2.38 Å (5 O)", "Bader_charge_e": -0.41}], "atoms_within_3.5_Å_of_the_moving_H_xyz": "H 0.00 0.00 0.00; Ga -1.29 -0.84 0.16; O -0.71 1.73 0.94; O 2.03 0.66 -0.13; In 1.42 -1.27 -1.00; O -0.53 -2.15 -0.88; In 1.06 1.03 1.86; O -1.63 -1.55 1.87; O -2.92 0.04 -0.07; O 2.19 -1.76 0.92; Ga 1.97 2.22 -1.10; O 1.76 -0.43 -2.97", "imaginary_wavenumber_cm⁻¹": 257}, "end": {"hydrogen_is": "H on metal", "hydrogen": [{"nearest_O_Å": 2.399, "its_metals": "Ga at 1.71 Å (4 O), In at 1.85 Å (5 O)", "Bader_charge_e": -0.43}]}, "end_over_the_start_eV": {"r²SCAN": 0.5, "HSE06": 0.48, "DD-PBE0": 0.49, "HISS": 0.55, "HSE06, relaxed": 0.5}, "barrier_eV": {"r²SCAN": 1.12, "HSE06": 1.13, "DD-PBE0": 1.13, "HISS": 1.22, "HSE06, relaxed": 1.14}, "barrier's_range_across_methods": {"eV": 0.1, "percent_of_their_mean": 8}, "zero-point_change_eV": -0.01, "rates": {"100 °C": {"prefactor_THz": 2.8, "log10_of_the_rate_per_second": {"r²SCAN": -2.7, "HSE06": -2.8, "DD-PBE0": -2.9, "HISS": -4.0, "HSE06, relaxed": -3.0}, "range_in_decades": 1.3, "H's_rate_over_D's": 1.2}, "250 °C": {"prefactor_THz": 2.9, "log10_of_the_rate_per_second": {"r²SCAN": 1.7, "HSE06": 1.6, "DD-PBE0": 1.5, "HISS": 0.7, "HSE06, relaxed": 1.5}, "range_in_decades": 0.9, "H's_rate_over_D's": 1.2}, "400 °C": {"prefactor_THz": 2.9, "log10_of_the_rate_per_second": {"r²SCAN": 4.1, "HSE06": 4.0, "DD-PBE0": 4.0, "HISS": 3.3, "HSE06, relaxed": 3.9}, "range_in_decades": 0.7, "H's_rate_over_D's": 1.2}}}, {"hop": "H moves among the metals", "saddles_on_the_way": 1, "H_moves_Å": [2.08], "film's_change": {"furthest_move": "Ga by 1.22 Å", "move_over_0.5_Å": "1 Ga, 3 O and 1 In", "bonds_broken": "2 In–O", "bonds_made": "3 In–O and 1 Ga–O"}, "saddle": {"its_unstable_mode_moves_most": "H", "hydrogen": [{"nearest_O_Å": 2.341, "its_metals": "Ga at 2.00 Å (4 O), In at 2.00 Å (5 O)", "Bader_charge_e": -0.45}], "atoms_within_3.5_Å_of_the_moving_H_xyz": "H 0.00 0.00 0.00; Ga 0.57 -1.03 1.61; In -1.98 0.26 -0.04; O -1.24 -0.64 1.88; O -1.73 -1.06 -1.82; O 1.15 0.65 2.40; O -0.39 2.34 -1.44; O 1.22 -0.67 -2.53; O 1.54 -2.35 0.80; O -1.79 2.22 1.25; Ga -0.48 -0.65 -3.05; Ga -0.78 3.22 0.12; In -1.16 1.19 3.04", "imaginary_wavenumber_cm⁻¹": 155}, "end": {"hydrogen_is": "H on metal", "hydrogen": [{"nearest_O_Å": 2.348, "its_metals": "In at 1.72 Å (4 O)", "Bader_charge_e": -0.31}]}, "end_over_the_start_eV": {"r²SCAN": 0.94, "HSE06": 0.84, "DD-PBE0": 0.84, "HISS": 0.82, "HSE06, relaxed": 0.83}, "barrier_eV": {"r²SCAN": 1.16, "HSE06": 1.18, "DD-PBE0": 1.19, "HISS": 1.32, "HSE06, relaxed": 1.18}, "barrier's_range_across_methods": {"eV": 0.15, "percent_of_their_mean": 13}, "zero-point_change_eV": -0.06, "rates": {"100 °C": {"prefactor_THz": 12.0, "log10_of_the_rate_per_second": {"r²SCAN": -2.7, "HSE06": -2.8, "DD-PBE0": -3.0, "HISS": -4.7, "HSE06, relaxed": -2.9}, "range_in_decades": 2.1, "H's_rate_over_D's": 1.6}, "250 °C": {"prefactor_THz": 7.6, "log10_of_the_rate_per_second": {"r²SCAN": 1.7, "HSE06": 1.5, "DD-PBE0": 1.4, "HISS": 0.2, "HSE06, relaxed": 1.5}, "range_in_decades": 1.5, "H's_rate_over_D's": 1.4}, "400 °C": {"prefactor_THz": 6.0, "log10_of_the_rate_per_second": {"r²SCAN": 4.1, "HSE06": 4.0, "DD-PBE0": 3.9, "HISS": 2.9, "HSE06, relaxed": 3.9}, "range_in_decades": 1.1, "H's_rate_over_D's": 1.3}}}]}], "note_on_the_runs": "A run of rough relaxations has up to four, with the time of all and the steps of the longest.", "run_times": ["rough r²SCAN relaxations of a search, in our DFT code, 10 runs (181 atoms): 77 to 429 s each on 8 vCPUs (AMD EPYC).", "rough r²SCAN bands, with their saddles and descents, in our DFT code, 40 runs (181 atoms): 99 to 2,818 s each on 8 vCPUs (AMD EPYC, Intel Xeon).", "r²SCAN saddle search and single point, in our DFT code, 6 runs (181 atoms): 252 to 843 s each on 8 vCPUs (AMD EPYC, Intel Xeon).", "single points in HSE06, DD-PBE0, HISS, with the search for lower states, in our DFT code, 6 runs (181 atoms): 700 to 1,353 s each on 16 vCPUs (AMD EPYC, Intel Xeon).", "HSE06 saddle search and single point, in our DFT code, 4 runs (181 atoms): 711 to 928 s each on 16 vCPUs (AMD EPYC).", "r²SCAN relaxation and single point, in our DFT code, 5 runs (181 atoms): 232 to 682 s each on 8 vCPUs (AMD EPYC, Intel Xeon).", "HSE06 relaxation and single point, in our DFT code (181 atoms): 658 s on 16 vCPUs (Intel Xeon).", "the whole cell's rough r²SCAN force constants, by finite differences, in our DFT code, 7 runs (181 atoms): 15,208 to 24,869 s each on 4 vCPUs (AMD EPYC, Intel Xeon).", "single points in HSE06, DD-PBE0, HISS, with the search for lower states, in our DFT code, 4 runs (181 atoms): 43 to 44 s each on one H100.", "HSE06 relaxation and single point, in our DFT code, 4 runs (181 atoms): 24 to 35 s each on one H100.", "HSE06 saddle search and single point, in our DFT code (181 atoms): 36 s on one H100."]}